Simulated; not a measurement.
{"material": "amorphous SiO₂/largely crystalline HfO₂ with an oxide layer of 50% Dy and 50% Zr, at 3.6×10¹⁴ cations/cm²", "family": "thinner and thicker dipole layers between amorphous silica and largely crystalline hafnia", "design": {"dopant": "Dy", "codopant": "Zr", "share": 50, "cations": 4}, "added_cations_1e14_per_cm2": {"Dy": 1.81, "Zr": 1.81}, "method": "Learned potentials made this structure. NEP89 quenched the two films, and PET-MAD relaxed them, and then, with every mass set to 25 u, melted the middle of the stack at 5000 K, held it at 3200 K for 4.5 ps, cooled it to 1400 K in 9 ps and then to 100 K, and relaxed it. r²SCAN in our DFT code at 500 eV (PAW, Γ point, dipole correction) then relaxed it for up to 12 steps, towards 0.12 eV/Å. Atoms tagged 0 stayed where the potentials put them, and those tagged 2 moved as one body. The undoped stacks' and crystalline oxides' values were calculated beforehand in our DFT code, with the same PAW files. A threshold shift is the vacuum step of a blank, which is the same stack with a layer of HfO₂, less this stack's. The learned potential is poor for open 4f shells, so it melted Y in place of Dy, and only the DFT relaxation tells the two apart. There Dy is trivalent, with its 4f electrons held in the core, so their levels are left out of the gap. The blank's layer has as many cations as this one. What HSE06 adds to the blank is taken from a blank with eight. No cell was tested for whether bonds still join the silica to the hafnia.", "check_against_measurements": "At this dose the method failed its check. With La, Al and Y, mean shifts from the blank were 0.165 V off, where predicting no shift gives 0.166, though the three came out in the measured order. From the stack with no layer, which wasn't the check's zero, they were 0.05 V off. The measured values were interpolated or scaled from other doses, and the other elements and quantities are unchecked at this one. Measured with Dy alone, in other stacks: about −0.25 V from a 1 nm cap, of which an unknown share reached the interface (Van Elshocht et al., Journal of Vacuum Science and Technology B 27, 209, 2009). No measured shift was compared for Zr.", "limits": "There is no silicon channel, gate metal or fixed charge, and the layer was put at the interface by hand. The potentials have no explicit long-range electrostatics. PET-MAD's energies favour large dipoles more than r²SCAN's do, so it probably exaggerates differences between layers. The slab's free faces can set its gap. The melt's height is fixed by an assumed volume for each oxide, which the added thickness mostly repeats.", "note": "This is one small glass. Its step scatters from glass to glass by 0.6 to 1.2 V, depending on the layer, so only the mean of many is a prediction. A state's shares are as our DFT code divides it among the atoms, and another division would give other shares.", "caution": "Some of these results are doubtful; see the notes after them.", "zero_of_the_shifts": "The blank only adds HfO₂ to HfO₂, which should shift nothing, yet its vacuum step lies 0.21 ± 0.05 V from that of the stack with no layer, for an unknown cause. So the zero of these shifts is unsure by about that much, and those from the blank were mostly more negative than the measured ones. This layer's mean shift is negative from the blank and positive from the stack with no layer, so the calculation doesn't show which way it moves a threshold.", "threshold_shift_of_all_cells_V": {"mean": -0.064, "standard_error": 0.065, "cells": 128, "mean_from_the_stack_with_no_layer": 0.15}, "r2SCAN": {"vacuum_step_hafnia_less_silica_eV": -1.123, "slab_gap_eV": 3.86, "highest_filled_state_shares": {"O": 0.95, "Si": 0.0, "Hf": 0.03, "Dy": 0.01, "Zr": 0.0}, "lowest_empty_state_shares": {"O": 0.39, "Si": 0.0, "Hf": 0.61, "Dy": 0.0, "Zr": 0.0}, "threshold_shift_V": -0.127, "largest_force_left_eV_per_angstrom": 0.085, "dopants": {"Dy": {"effective_coordination_number": 5.13, "oxygen_bond_angstrom": 2.278, "share_of_its_oxygens_on_Si": 0.2, "share_of_its_oxygens_on_Hf": 0.8}, "Zr": {"effective_coordination_number": 5.31, "oxygen_bond_angstrom": 2.093, "share_of_its_oxygens_on_Si": 0.36, "share_of_its_oxygens_on_Hf": 0.73}}, "Si_O_Si_bridges": 43, "oxygens_on_one_Si": 9, "O_O_bonds": 0}, "structure_from_the_learned_potentials": {"cell_angstrom": [10.5, 10.5, 28.0], "elements": "O O Si O O O O O O Si Si Si Si O O Si O Si O O O Si Si O O Si O O Si O O O O Si O Si Si O O Si O O O O O O O O Si O O O Si O O O O Si Si Si Si O Si Si O O O O O Si O O Hf O O Hf O Hf Hf O O O Hf Hf O O Hf O Hf O Hf O O O Hf O Hf O O O O O Hf O O O O O O O O O O O O O O O O Hf O O Hf Hf O O O Hf O O Hf Hf O O O Hf O O Hf Hf O Hf Hf Hf O Dy Zr O O Zr O O Dy O O", "tags": "11001001010010001110111011101010100111100110100101100101011000010011101021212121212121112222221211111221222211121111211111121122221122221221212211111111111", "positions_angstrom": [[0.607, 3.624, 12.701], [4.305, 8.416, 9.953], [0.344, 5.976, 6.254], [9.718, 9.804, 5.442], [5.707, 9.452, 11.861], [4.152, 6.838, 7.941], [7.251, 0.693, 5.326], [9.505, 5.056, 11.072], [0.529, 8.757, 7.561], [6.893, 10.422, 11.371], [0.458, 9.596, 8.933], [3.5, 6.407, 6.514], [5.548, 5.212, 11.911], [6.832, 5.11, 6.804], [0.654, 3.058, 7.985], [5.507, 4.121, 6.672], [6.868, 10.493, 9.761], [8.959, 8.603, 12.152], [7.86, 5.746, 9.13], [6.113, 8.684, 7.946], [2.087, 2.121, 10.133], [5.352, 3.403, 9.743], [8.299, 6.049, 10.661], [4.323, 5.068, 6.057], [8.424, 10.062, 11.7], [3.516, 6.988, 13.585], [6.46, 2.362, 14.971], [5.189, 3.599, 8.18], [0.714, 2.113, 9.317], [5.562, 2.706, 5.8], [6.977, 5.857, 11.586], [8.28, 10.356, 7.53], [6.591, 1.33, 12.122], [6.818, 10.139, 8.213], [4.544, 0.043, 5.41], [3.338, 1.613, 11.033], [7.674, 8.377, 14.918], [8.635, 0.362, 16.993], [0.425, 9.021, 10.326], [5.759, 1.071, 5.964], [3.595, 9.379, 7.561], [4.653, 6.054, 12.89], [6.9, 3.221, 10.309], [9.48, 6.137, 7.183], [4.62, 2.035, 10.131], [8.721, 3.647, 7.534], [3.735, 7.748, 5.552], [2.017, 6.326, 13.588], [0.486, 8.895, 5.927], [10.073, 2.566, 10.381], [10.391, 8.588, 12.86], [1.92, 6.02, 6.731], [4.563, 8.34, 8.365], [8.528, 3.146, 12.5], [1.916, 9.595, 5.482], [4.794, 4.706, 10.564], [0.292, 7.362, 5.357], [4.17, 9.149, 11.406], [7.069, 2.83, 11.881], [8.717, 0.44, 6.058], [3.476, 9.358, 5.932], [0.119, 4.393, 5.775], [10.071, 3.192, 6.769], [9.936, 3.594, 11.666], [9.642, 1.796, 6.057], [0.574, 0.648, 8.557], [3.475, 8.281, 12.569], [3.488, 2.288, 12.464], [3.323, 10.5, 11.147], [8.234, 5.179, 7.671], [8.74, 7.57, 10.906], [5.866, 0.78, 7.56], [6.631, 5.816, 21.147], [7.901, 8.185, 13.322], [4.882, 6.93, 20.856], [6.533, 6.532, 17.158], [6.63, 4.443, 22.619], [4.73, 4.175, 18.543], [1.383, 3.152, 22.247], [7.926, 7.758, 17.972], [3.133, 4.444, 22.618], [10.209, 3.056, 18.613], [8.382, 8.403, 22.243], [4.47, 2.718, 14.144], [1.384, 9.658, 20.66], [1.195, 7.804, 16.101], [8.511, 4.212, 18.548], [10.142, 0.355, 19.072], [3.131, 5.816, 21.144], [3.131, 9.693, 22.619], [10.132, 0.57, 21.143], [10.132, 4.446, 22.62], [3.132, 2.002, 22.673], [6.632, 7.252, 22.672], [1.345, 9.649, 18.532], [1.383, 4.407, 20.663], [10.029, 6.855, 17.109], [10.083, 5.603, 18.934], [4.781, 5.388, 16.955], [6.64, 10.461, 18.883], [6.795, 7.051, 15.304], [8.38, 4.408, 20.664], [8.382, 3.152, 22.246], [8.416, 5.378, 16.88], [10.132, 2.004, 22.671], [3.131, 7.252, 22.669], [4.882, 1.681, 20.856], [10.132, 7.255, 22.671], [5.998, 3.801, 12.722], [2.859, 8.381, 18.252], [10.314, 8.36, 18.421], [8.38, 9.657, 20.659], [9.184, 8.083, 15.588], [1.57, 2.967, 16.817], [4.782, 0.103, 16.938], [3.136, 0.33, 19.016], [8.381, 6.932, 20.855], [5.136, 7.78, 17.738], [7.966, 2.809, 17.207], [3.216, 1.622, 17.208], [6.632, 5.177, 18.93], [5.167, 2.52, 17.501], [10.217, 1.733, 17.067], [6.631, 0.567, 21.146], [9.953, 2.667, 15.322], [3.056, 3.037, 18.803], [10.131, 9.696, 22.612], [1.383, 8.403, 22.243], [4.881, 9.654, 20.662], [1.383, 1.684, 20.856], [8.52, 9.578, 18.531], [1.448, 4.24, 18.491], [4.883, 4.405, 20.661], [6.633, 2.002, 22.672], [6.632, 9.694, 22.618], [4.882, 8.4, 22.245], [3.134, 5.598, 18.979], [8.382, 1.683, 20.855], [3.131, 0.567, 21.147], [3.152, 6.848, 16.957], [1.381, 6.932, 20.854], [4.736, 9.514, 18.541], [10.131, 5.818, 21.147], [4.883, 3.151, 22.245], [1.422, 5.604, 17.009], [1.324, 4.084, 14.701], [6.63, 1.046, 16.495], [3.794, 7.354, 15.13], [1.338, 0.442, 17.03], [0.417, 7.356, 14.3], [3.453, 1.534, 15.258], [10.096, 5.614, 14.859], [8.277, 3.864, 15.117], [3.488, 4.216, 14.709], [6.982, 9.768, 15.385]]}, "structure_after_r2SCAN": {"cell_angstrom": [10.5, 10.5, 28.0], "elements": "O O Si O O O O O O Si Si Si Si O O Si O Si O O O Si Si O O Si O O Si O O O O Si O Si Si O O Si O O O O O O O O Si O O O Si O O O O Si Si Si Si O Si Si O O O O O Si O O Hf O O Hf O Hf Hf O O O Hf Hf O O Hf O Hf O Hf O O O Hf O Hf O O O O O Hf O O O O O O O O O O O O O O O O Hf O O Hf Hf O O O Hf O O Hf Hf O O O Hf O O Hf Hf O Hf Hf Hf O Dy Zr O O Zr O O Dy O O", "tags": "11001001010010001110111011101010100111100110100101100101011000010011101021212121212121112222221211111221222211121111211111121122221122221221212211111111111", "positions_angstrom": [[0.602, 3.436, 12.66], [4.291, 8.381, 9.946], [0.344, 5.976, 6.254], [9.718, 9.804, 5.442], [5.69, 9.348, 11.865], [4.152, 6.838, 7.941], [7.251, 0.693, 5.326], [9.481, 4.979, 11.132], [0.529, 8.757, 7.561], [6.895, 10.292, 11.384], [0.458, 9.596, 8.933], [3.5, 6.407, 6.514], [5.549, 5.076, 11.915], [6.832, 5.11, 6.804], [0.654, 3.058, 7.985], [5.507, 4.121, 6.672], [6.919, 10.422, 9.776], [8.956, 8.432, 12.146], [7.854, 5.671, 9.139], [6.113, 8.684, 7.946], [2.075, 2.08, 10.138], [5.336, 3.293, 9.722], [8.284, 5.964, 10.665], [4.323, 5.068, 6.057], [8.391, 9.915, 11.818], [3.491, 6.838, 13.532], [6.468, 1.982, 14.896], [5.189, 3.599, 8.18], [0.716, 2.102, 9.303], [5.562, 2.706, 5.8], [6.955, 5.743, 11.56], [8.28, 10.356, 7.53], [6.571, 1.213, 12.098], [6.818, 10.139, 8.213], [4.544, 0.043, 5.41], [3.335, 1.524, 10.995], [7.65, 7.934, 14.842], [8.643, -0.166, 16.86], [0.392, 9.021, 10.324], [5.759, 1.071, 5.964], [3.595, 9.379, 7.561], [4.655, 5.924, 12.873], [6.885, 3.104, 10.286], [9.48, 6.137, 7.183], [4.599, 1.909, 10.045], [8.721, 3.647, 7.534], [3.735, 7.748, 5.552], [2.017, 6.158, 13.452], [0.486, 8.895, 5.927], [10.034, 2.518, 10.331], [10.378, 8.359, 12.862], [1.92, 6.02, 6.731], [4.563, 8.34, 8.365], [8.519, 2.993, 12.472], [1.916, 9.595, 5.482], [4.771, 4.551, 10.594], [0.292, 7.362, 5.357], [4.149, 9.067, 11.416], [7.054, 2.705, 11.848], [8.717, 0.44, 6.058], [3.476, 9.358, 5.932], [0.119, 4.393, 5.775], [10.071, 3.192, 6.769], [9.917, 3.49, 11.649], [9.642, 1.796, 6.057], [0.574, 0.648, 8.557], [3.479, 8.171, 12.57], [3.524, 2.212, 12.412], [3.296, 10.416, 11.163], [8.234, 5.179, 7.671], [8.731, 7.489, 10.833], [5.866, 0.78, 7.56], [6.638, 5.213, 21.01], [7.904, 7.839, 13.245], [4.889, 6.327, 20.719], [6.542, 6.002, 17.033], [6.636, 3.84, 22.482], [4.741, 3.638, 18.416], [1.39, 2.55, 22.11], [7.936, 7.206, 17.853], [3.14, 3.841, 22.481], [10.221, 2.504, 18.488], [8.389, 7.8, 22.106], [4.493, 2.495, 14.114], [1.392, 9.055, 20.523], [1.163, 7.332, 16.036], [8.519, 3.657, 18.425], [10.157, -0.201, 18.927], [3.138, 5.213, 21.008], [3.138, 9.09, 22.482], [10.139, -0.033, 21.006], [10.139, 3.843, 22.483], [3.139, 1.4, 22.537], [6.639, 6.65, 22.535], [1.348, 9.08, 18.373], [1.39, 3.804, 20.526], [9.998, 6.315, 16.98], [10.086, 5.039, 18.789], [4.802, 4.858, 16.831], [6.646, 9.918, 18.751], [6.792, 6.586, 15.192], [8.387, 3.805, 20.527], [8.389, 2.549, 22.11], [8.396, 4.831, 16.754], [10.139, 1.402, 22.534], [3.138, 6.649, 22.533], [4.889, 1.078, 20.72], [10.139, 6.653, 22.534], [6.025, 3.674, 12.735], [2.876, 7.825, 18.134], [10.304, 7.814, 18.311], [8.387, 9.054, 20.522], [9.15, 7.653, 15.522], [1.562, 2.435, 16.694], [4.766, -0.409, 16.804], [3.128, -0.232, 18.883], [8.388, 6.329, 20.718], [5.158, 7.238, 17.644], [8.002, 2.256, 17.091], [3.214, 1.085, 17.07], [6.643, 4.623, 18.808], [5.21, 1.992, 17.402], [10.214, 1.2, 16.936], [6.638, -0.036, 21.01], [9.971, 2.208, 15.22], [3.069, 2.482, 18.649], [10.138, 9.093, 22.476], [1.39, 7.8, 22.106], [4.888, 9.051, 20.525], [1.39, 1.081, 20.719], [8.529, 9.036, 18.389], [1.455, 3.691, 18.354], [4.89, 3.802, 20.524], [6.64, 1.4, 22.536], [6.639, 9.091, 22.481], [4.889, 7.797, 22.108], [3.135, 5.03, 18.848], [8.388, 1.081, 20.718], [3.138, -0.036, 21.01], [3.168, 6.317, 16.828], [1.388, 6.33, 20.718], [4.741, 8.984, 18.398], [10.138, 5.215, 21.01], [4.89, 2.549, 22.108], [1.432, 5.064, 16.857], [1.302, 3.683, 14.704], [6.627, 0.579, 16.381], [3.781, 7.076, 15.098], [1.359, -0.092, 16.887], [0.37, 7.008, 14.222], [3.525, 1.195, 15.13], [10.098, 5.228, 14.813], [8.286, 3.389, 15.001], [3.45, 3.946, 14.709], [6.932, 9.311, 15.296]]}, "notes_on_the_results": {"known_limit": "Where our DFT code holds a lanthanide's 4f shell in the core, it uses pslibrary's PAW files with an added f projector. That projector was set by agreement with VASP, so a repeat in VASP isn't wholly independent. "}, "run_times": ["melt and quench of 2 cells with the learned potential PET-MAD, 64 runs (155 atoms): 1,913 to 5,503 s each on 4 vCPUs (AMD EPYC, Intel Xeon).", "r²SCAN relaxation in our DFT code, 128 runs (155 atoms): 96 to 713 s each on 16 vCPUs (AMD EPYC, Intel Xeon).", "HSE06 single point in our DFT code, 4 runs (155 atoms): 552 to 812 s each on 16 vCPUs (AMD EPYC)."]}